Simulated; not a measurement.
{"formula": "YCo", "space_group": "Cmcm", "property": "plasma frequency and Fermi velocity", "method": {"name": "r²SCAN", "program": "The DFT code and BoltzTraP2 26.3.1", "known_error": "In our tests on 28 metals, its plasma frequencies missed the measured ones by 13% in the median and were mostly too high, most of all in the magnets Fe and FeSn, at 1.7 and 2.6 times the measured."}, "notes": ["BoltzTraP2 interpolated the bands from 876 irreducible k-points. The sums over the Fermi surface are at 300 K, without spin–orbit coupling, averaged over magnetic domains. The plasma frequency is Drude's, unscreened. All electrons are taken to have one mean free path λ, which isn't calculated. Correlations that make electrons heavier are left out.", "These are the figures of the magnetic order that is given, and can change much with that order.", "The remaining notes are on the crystal's structure and ground state.", "A real form can lie above another if it is made at high pressure or temperature. DFT can also misrank two forms, as r²SCAN puts rutile above anatase, and hcp Co above bcc.", "r²SCAN puts the magnetic metals Cr, Fe and Co too low in energy beside many of their compounds, so one that has been made can seem unstable, most of all where that element is among its competing phases.", "r²SCAN can give a metal moments that are too large, or that the real one lacks, and can choose the wrong order."], "caution": "The crystal's structure or ground state is in some doubt; see the notes after the results.", "values": {"plasma_frequency_eV": 1.95, "rms_fermi_velocity_1e5_m_per_s": 3.5, "resistivity_times_mean_free_path_1e-16_ohm_m2": 48.7, "lowest_plasma_frequency_eV": 1.54, "highest_plasma_frequency_eV": 2.23, "resistivity_times_mean_free_path_along_best_axis_1e-16_ohm_m2": 38.5, "resistivity_times_mean_free_path_along_worst_axis_1e-16_ohm_m2": 82.1}, "structure": {"cell": {"a": 4.107, "b": 10.456, "c": 3.894}, "sites": [["Y", "4c", 0, 0.1431, 0.25], ["Co", "4c", 0, 0.4469, 0.25]], "relaxed_in": "r²SCAN", "starting_structure": "a calculated one from the Materials Project"}, "ground_state": {"method": "r²SCAN", "program": "dft", "energy_above_hull_meV_per_atom": 17, "magnetic_order": "antiferromagnetic"}, "notes_on_the_results": {"notes": ["The plasma frequency is 2.23 eV along c, 2.02 along b and 1.54 along a, with a root mean square of 1.95.", "The resistivity times λ is 38.5 × 10⁻¹⁶ Ω m² along c, 42.6 along b and 82.1 along a, with a harmonic mean of 48.7.", "The remaining notes are on the crystal's structure and ground state.", "The crystal lies 17 meV per atom above another structure of this formula, one from the Materials Project in space group R-3m.", "In its magnetic order, a distortion strains the crystal by up to 0.6%, which is averaged out in the structure that is given."]}, "run_times": {"this_property": ["r²SCAN single point with band energies, 6 runs (8 atoms, 560 k-points, spin-polarised): from 52 s (bands at 320 k-points) to 97 s (bands at 126 k-points) on 16 vCPUs (AMD EPYC), summing to 8.4 min.", "BoltzTraP2, band interpolation and Boltzmann transport, 3 runs (8 atoms, 12 bands): from 3 s (126 irreducible k-points) to 9 s (876 irreducible k-points) on 4 vCPUs (AMD EPYC), summing to 16 s.", "Together these used 2.3 vCPU-hours."]}}